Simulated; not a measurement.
{"formula": "BaGe4O9", "space_group": "P321", "property": "point defect", "of": {"defect": "Fe on Ge's site", "site": ["Ge", "2d", "1/3", "2/3", 0.1011]}, "method": {"name": "r²SCAN supercell at one k-point, searched from several starting structures in PBEsol, corrected for its size, and set against HSE06's band edges", "program": "VASP 6.6.1, with our DFT code for the band edges and the permittivity, and pydefect 0.10.1 for the correction", "known_error": "Twenty-nine levels of Ti to Cu, nearly all in tetrahedral semiconductors, were 0.2 eV from measured ones on average, but both in gaps of over 3.5 eV were 0.8 too high; formation energies were 0.5 eV off for Schottky and Frenkel pairs, nearly all in halides, and a like calculation of neutral oxygen vacancies was 0.8 eV off."}, "notes": ["Only the nearest neighbours are listed, so longer bonds may be left out. An element's sites are numbered in the order in which the structure lists them.", "The remaining notes are on the crystal's structure and ground state.", "The gap in r²SCAN is typically 20 to 30% too narrow, by our tests."], "caution": "Some of these results are doubtful; see the notes after them.", "values": {"stable_charges": null, "transition_levels": null, "formation_energy_with_fermi_level_at_valence_band_top_eV": null, "formation_energy_with_fermi_level_in_mid_gap_eV": null}, "structure": {"cell": {"a": 11.649, "c": 4.755}, "sites": [["Ba", "3e", 0.332, 0, 0], ["Ge", "1a", 0, 0, 0], ["Ge", "2d", "1/3", "2/3", 0.1011], ["Ge", "3f", 0.821, 0, 0.5], ["Ge", "6g", 0.1498, 0.6625, 0.5916], ["O", "3f", 0.5179, 0, 0.5], ["O", "6g", 0.0636, 0.1518, 0.2352], ["O", "6g", 0.1115, 0.7868, 0.6916], ["O", "6g", 0.182, 0.5885, 0.8752], ["O", "6g", 0.2502, 0.5137, 0.3256]], "relaxed_in": "r²SCAN", "starting_structure": "a calculated one from the Materials Project"}, "ground_state": {"method": "r²SCAN", "program": "our DFT code", "energy_above_hull_meV_per_atom": 0, "magnetic_order": "none"}, "notes_on_the_results": {"notes": ["Charges from +2 to −4 were calculated, in a supercell of 84 atoms whose images lie 9.5 Å apart. There, at one mean-value k-point, away from Γ, VASP relaxed 154 defect structures with PBEsol, and then, with r²SCAN, the best at each charge that the defect held. A relaxation stops, often at its first step in the second functional, once it is predicted to gain under 4 meV more in the first or 8 meV in the second, and that gain is counted. One that runs out of steps may have up to 50 meV left. The size correction (after Kumagai and Oba) uses a static permittivity of 9.8 to 12.0 by axis. Each of three sites of Ge had its own search through the charges. The numbers here are for the site Ge2, on which the defect costs least in PBEsol at a charge of −2. Of the four sites that Ge has, only three were calculated.", "The band edges are HSE06's, by our DFT code, 5.2 eV apart. Aligned by the mean electrostatic potential, HSE06's valence-band top lies 0.82 eV below r²SCAN's, and its conduction-band bottom 0.34 eV above r²SCAN's, whose gap is 4.04 eV with the supercell's settings. Unless it is said below, a deep level stays put while those edges move, so its depth changes by that edge's shift.", "The defect's levels aren't settled, since at a charge of 0 a run didn't finish or didn't settle.", "The study goes on without counting those runs of the defect, so none of the numbers below is settled. Started from the distortion around one of the defect's states, the perfect supercell falls by 0.13 eV in PBEsol, and each state's energy may hold a gain of that kind. As the Fermi level rises through the gap, the defect's charge goes from +1 to −1. (+1/−1) lies 2.10 eV above the valence-band top and 3.10 eV below the conduction-band bottom. It takes more than one electron at once (negative U), and there the charge 0 lies 1.09 eV higher.", "At a charge of −1, with five unpaired electrons and 85% of the atoms' spin on one Fe, it has 6 O at 1.89 to 2.14 Å, where Ge had 6 O at 1.87 Å, and 12 O atoms have moved 0.9 to 1.1 Å off their sites. At a charge of +1, with three unpaired electrons and 81% of the atoms' spin on one Fe, it has 6 O at 1.77 to 1.92 Å, where Ge had 6 O at 1.87 Å, and 12 O atoms have moved 0.9 to 1.0 Å off their sites.", "Formation energy, not settled: 1.03 eV with the Fermi level in mid-gap (−0.56 eV at the valence-band top and −1.56 eV at the conduction-band bottom), under the conditions of growth that favour the defect most, with chemical potentials, counted from the elements at 0 K, of −2.57 eV for Fe and −3.42 eV for Ge, in equilibrium with O₂ gas at 1000 K and 1 bar, solid BaGeO₃ from OQMD and solid Fe₂O₃ from the Materials Project. Where the energy is below zero, the defect would form until it had moved the Fermi level.", "At a charge of 0 at least one starting structure didn't settle, or rearranged the whole cell, and is left out. Where Fe has a partly filled d or f shell, its levels are less sure, since r²SCAN misplaces such a shell. At a charge of +2 a state with two unpaired electrons lay lowest in PBEsol, but had some of its charge in a band. So the one that was kept, with no unpaired electrons, may be an excited state, and that charge more stable than it seems.", "The levels on the other sites are only for information, and are from r²SCAN's energies, counted from HSE06's valence-band top. On Ge4 it costs 0.14 eV more in mid-gap, and has (+2/+1) at 0.74 eV; (+1/0) at 1.78 eV; (0/−1) at 2.51 eV; (−1/−2) at 4.60 eV, though that isn't settled. On Ge1 it costs 0.06 eV less in mid-gap, and has (+1/0) at 1.93 eV; (0/−1) at 2.47 eV; (−1/−2) at 5.17 eV. On Ge4 the levels aren't settled, since at a charge of −4 the whole cell rearranged. Started from the same rearrangement, the perfect supercell falls by 0.14 eV in PBEsol, so at the search's rough settings the crystal itself isn't stable. So a lower state on another site may have been missed."]}, "run_times": {"this_property": ["Our DFT code, r²SCAN single point (42 atoms, 20 k-points): 28 s on 4 vCPUs (Intel Xeon 6975P-C).", "Our DFT code, HSE06 single point with band energies (42 atoms, 16 k-points, bands at 3 k-points): 3.6 min on 16 vCPUs (AMD EPYC).", "Our DFT code, r²SCAN single point with band energies (42 atoms, 45 k-points, bands at 4 k-points): 58 s on 4 vCPUs (Intel Xeon 6975P-C).", "Our DFT code, r²SCAN DFPT Γ-point phonons, permittivity and Born charges with their ground state (42 atoms, 20 k-points, further k-points of its own for the field's response): 2.7 min on 16 vCPUs (AMD EPYC).", "pydefect, finite-size charge corrections, 144 runs: 2 to 5 s each on 4 vCPUs, summing to 6.0 min.", "Its runs, timed or not, include those on the perfect crystal, and any on an element, but not those behind its hull of competing phases."]}}